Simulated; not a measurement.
{"property": "adsorption energy", "adsorbate": "HNMe2", "adsorbate_name": "dimethylamine", "adsorbate_formula": "C2H7N", "surface": "bare hexagonal La₂O₃(0001)", "series": ["Adsorption of HNMe2 on bare oxides, changing the oxide", "Adsorption of HNMe2 on hexagonal La₂O₃(0001), changing how the surface is ended"], "definition": "The energy of the slab with one adsorbate, less those of the relaxed clean slab and the free adsorbate, so that a negative one means binding. It has no zero-point, thermal or spin–orbit term.", "method": "Plane-wave PAW DFT, with a dipole correction and Gaussian smearing of 0.01 eV, extrapolated to none. r²SCAN+rVV10 relaxed the slabs at a cutoff of 570 eV with the Γ point. rev-vdW-DF2, RPBE-D3, HSE06-D3 and ωB97M-V are self-consistent single points on those structures, at 510 eV (570 for ωB97M-V). D3 is the dftd3 library's, with zero damping for RPBE and Becke–Johnson damping for HSE06. The free adsorbate is in a box, at Γ, relaxed from a conformer that the learned potential OrbMol chose. The DFT code's cutoffs are the middle of a smooth edge, and its single points have its search for lower electronic states. The slab's runs have no spin, and that with the adsorbate was tested for a magnetic state.", "slab": "The slab was cut from the bulk crystal, with 2 layers of five planes, of which the lowest is held. Its back is bare and relaxed. Its cell has 54 O and 36 La, and one adsorbate on one side, which is 0.83 per nm².", "search": "The learned potential PET-MAD with D3 proposed poses from 80 starts and 48 further moves. DFT took a few steps in 10 trials, and went on to relax 5. The search was for the whole molecule, and didn't look for its reactions, whose products may lie much lower. Starts were put in contact, so a barrier may lie between the gas and a structure here.", "known_errors": "Against 25 measured energies of small molecules on bare MgO, TiO₂ and ZnO, r²SCAN+rVV10 passed our check. It missed them by 0.12 eV on average (20% of their mean), always binding too strongly, and changes between like cases by 0.08 eV (23%). The other methods' errors in the energies were 9% in rev-vdW-DF2, 17% in RPBE-D3, 24% in HSE06-D3 and 19% in ωB97M-V. In 76 adsorptions of molecules on silicon and, less often, its oxide and nitride, mostly weak ones, the mean differences from our values corrected to CCSD(T) were 8% (0.05 eV) for r²SCAN+rVV10, 10% for rev-vdW-DF2, 12% for ωB97M-V, 15% for RPBE-D3 and 17% for HSE06-D3. In 70 random cases, two searches that were at least as thorough as this one differed by over 0.05 eV in five (by up to 1.2 eV, or about 50%), and in a sixth only one of them found a minimum with the molecule whole. So a lower structure is missed in a few per cent or more. In 25 cases, 1.3 to 2 times the area moved the energy by 0.02 eV on average (1%), and 0.19 at most. In 27 cases on nine crystalline faces, a slab half as thick again moved it by 0.01 eV on average (1%) and 0.08 at most, but on rutile TiO₂(110) the thickness moved it by up to 0.3 eV (12%).", "adsorption_energy_eV": {"r²SCAN+rVV10": -0.89, "rev-vdW-DF2": -0.8, "RPBE-D3": -0.79, "HSE06-D3": -0.97, "ωB97M-V": -0.92}, "agreement": "The 5 functionals agree on the sign. They span 0.18 eV, or 20% of r²SCAN+rVV10's value.", "log10_of_the_desorption_rate_per_s": {"about": "Only an estimate, which takes the binding energy for the barrier. Its prefactor of 1e16 per second is assumed, and could be off by two or three powers of ten. Each 0.1 eV of error in the energy is about another, and r²SCAN+rVV10 mostly binds too strongly, so the true rate is probably higher, and may lie outside the range. A reaction may come first.", "150 °C": {"r²SCAN+rVV10": 5, "range_over_the_functionals": [4, 7]}, "300 °C": {"r²SCAN+rVV10": 8, "range_over_the_functionals": [7, 9]}}, "in_r²SCAN+rVV10": {"geometry": {"about": "A bond here is a distance within 0.4 Å of the sum of two covalent radii, or 0.3 Å with H.", "binding": "Its N is bonded to 1 La of the surface.", "bonds_to_the_surface": {"adsorbate N (which had bonds to 2 C and 1 H) to surface La (which had bonds to 6 O)": {"ang": [2.72], "bond_index_ICOBI": [0.3]}}, "height_of_its_lowest_N_over_the_outermost_O_ang": 2.18, "angles_free_and_adsorbed_deg": {"at its bonded N": [[109.4, 109.4, 112.1], [109.1, 109.2, 112.0]]}, "largest_move_in_the_slab_but_for_H_ang": {"La": 0.07}, "shortest_distance_to_its_periodic_images_ang": 7.62}, "parts_of_the_energy_eV": {"straining_the_slab": 0.05, "straining_the_adsorbate": 0.01, "joining_the_two_in_those_shapes": -0.95}, "rVV10's_term_within_the_whole_eV": -0.25, "bader_charges_e": {"net_on_the_adsorbate's_atoms": 0.02, "at_its_closest_bonds_before_and_after": {"adsorbate N (which had bonds to 2 C and 1 H)": [-1.03, -1.06], "surface La (which had bonds to 6 O)": [2.09, 2.09]}}, "dipole_of_the_free_adsorbate_debye": 0.97, "shift_of_the_vacuum_level_on_adsorption_eV": -0.45, "other_relaxed_structures": [{"binding": "Its C is near enough to the surface's La for a long or partial bond. It donates 1 hydrogen bond.", "closest_bonds": ["adsorbate C (which had bonds to 3 H and 1 N) to surface La (which had bonds to 6 O), 3.37 Å"], "energy_from_the_same_zero_eV": -0.43}], "structure": {"about": "In Å, from the slab's nearest atom, with z along the outward normal.", "cell_ang": [[11.786, 0.0, 0.0], [-5.893, 10.207, 0.0], [0.0, 0.0, 31.0]], "adsorbate": ["C -0.78 -1.75 2.75", "N -2.00 -1.17 2.20", "C -3.20 -1.80 2.74", "H 0.08 -1.21 2.36", "H -0.76 -1.73 3.85", "H -0.72 -2.79 2.42", "H -2.02 -0.18 2.41", "H -4.08 -1.30 2.34", "H -3.24 -1.78 3.83", "H -3.22 -2.85 2.41"], "nearest_atoms_of_the_slab": ["O 0.00 0.00 0.00", "O -3.99 0.00 0.00", "La -1.99 -1.16 -0.52", "O -1.99 -3.47 -0.01", "La -5.93 -1.16 -0.61", "La 1.94 -1.16 -0.61", "La -3.97 -4.56 -0.61", "La -0.02 -4.56 -0.61", "O 1.94 -3.42 0.04", "O -5.92 -3.42 0.04"]}}, "orbital_levels_from_the_vacuum_eV": {"about": "A thin slab's edges differ from a thick crystal's, and may be those of either face. An empty level within 1.2 eV of the vacuum is left out.", "r²SCAN+rVV10": {"clean_slab_over_the_whole_zone": {"highest_filled": -5.74, "lowest_empty": -1.34}, "free_adsorbate": {"highest_filled": -5.28}, "clean_slab_on_the_mesh": {"highest_filled": -5.81, "lowest_empty": -1.34}, "with_the_adsorbate_on_the_mesh": {"highest_filled": -5.35, "shares_of_those_on_the_adsorbate": [0.0]}}, "HSE06": {"clean_slab_over_the_whole_zone": {"highest_filled": -6.36}, "free_adsorbate": {"highest_filled": -6.07}, "clean_slab_on_the_mesh": {"highest_filled": -6.44}, "with_the_adsorbate_on_the_mesh": {"highest_filled": -5.99, "shares_of_those_on_the_adsorbate": [0.01]}}}, "runs_below": "They are those on the slab with its adsorbate, and any that ran out of memory. The references' had like inputs, and are left out with their warnings. The first steps were stopped after six on purpose, which the DFT code can call a failure.", "run_times": ["search for poses with the learned potential PET-MAD-S 1.6.0 and D3 (100 atoms): 2,464 s on 16 vCPUs (AMD EPYC).", "r²SCAN+rVV10 first steps from several poses in the DFT code, 3 runs (100 atoms): 245 to 517 s each on 8 vCPUs (AMD EPYC).", "r²SCAN+rVV10 relaxation, 5 runs (100 atoms): 35 to 344 s each on 8 vCPUs (AMD EPYC).", "r²SCAN+rVV10 single point, 2 runs (100 atoms): 120 to 190 s each on 8 vCPUs (AMD EPYC).", "rev-vdW-DF2 and RPBE single points (100 atoms): 66 s on 8 vCPUs (Intel Xeon).", "HSE06 single point (100 atoms): 13 s on one H200.", "ωB97M-V single point (100 atoms): 21 s on one H200."]}